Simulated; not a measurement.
{"property": "how strain changes a hop's barrier", "host": "zinc-blende BAs", "formula": "BAs", "defect": "an interstitial N", "symbol": "N_i", "method": "Plane-wave PAW DFT, in a supercell of 256 sites with one k-point away from Γ, Gaussian smearing of 0.01 eV and no symmetry, at 0 K and without vibrations, dispersion or spin–orbit coupling. The starts are the lowest form and the highest saddle of the lowest path for long-range travel that a search with elastic bands had found in r²SCAN, without strain and with an older build. r²SCAN relaxed the atoms to 0.005 eV/Å without strain, and to 0.01 at each strain of the series. The saddle, to twice those forces, came from a minimum-mode search that tested its curvature and order once but not its ends, and was mostly followed by relaxations across that mode and our own Newton steps along it. HSE06 and PBEsol each moved the atoms again, without strain. Each method has its own lattice and elastic constants, and its cutoff's middle is 570 eV in r²SCAN, 510 eV in HSE06 and 510 eV in PBEsol. Each relaxed cell was searched for lower electronic states. A strained one starts from the unstrained structure and magnetic order, so another form may come lower under strain. Dipoles come from the stress less the perfect supercell's, averaged over the defect's own symmetry. Charged formation energies have Kumagai and Oba's correction, with r²SCAN's static permittivity and its slope in the strain. Their dipoles take the band edge's own slope, in place of the program's estimated offset. A barrier is a plain difference of energies.", "known_error": "This kind missed its check against measurements. The main methods missed five measured migration volumes, all small, by 93% of their mean size on average. Only one was in a host with a gap, germanium, where r²SCAN has the right sign but over twice the size. No saddle's anisotropy was checked. A migration volume can depend on the supercell's size, mostly in oxides and Ge. In r²SCAN a larger supercell changed 13 of 77 migration volumes by over 10% and 0.5 Å³, with a median of 19% among those. Ten of them were among the 32 in oxides, and two among the five in Ge.", "definitions": "Strain and stress are positive in tension. The conventional cell's a lies along x and its b in the plane of x and y, and tensors are listed as xx, yy, zz, yz, xz and xy. The elastic dipole is minus the formation energy's slope in the strain, with the atoms' chemical potentials fixed. The relaxation volume is that energy's slope in the pressure, where 1 Å³ is 6.24 meV/GPa. It's the crystal's change of volume at a fixed number of sites. An atom's listed neighbours are only its nearest, and may leave out bonds that are over about a tenth longer. A charged defect's values depend on where its electrons go, and have the Fermi level tied to the valence band's top unless they name the conduction band. Where a strain splits either edge, dipoles and slopes take its mean. The barrier is the saddle's energy over the lowest form's, which needn't lie beside it, and leaves out the defect's formation. The migration dipole is the saddle's less the mean over the lowest form's orientations, and a positive migration volume means that pressure raises the barrier. Under biaxial strain the crystal is a film on the named plane with a free face, and under uniaxial stress a bar along the named direction with free sides, both by linear elasticity. Slopes are for the printed orientation under each equivalent plane or direction. The series takes at each sign the one that lowers the energy most, as if the defect could turn, and does so for the form and the saddle separately, so it gives the easiest copy of this hop, which needn't be enough for long-range travel. The barrier's slopes hold only while a strain splits the lowest form's orientations by less than kT.", "notes": ["This charge needn't be the stable one at a given Fermi level."], "host_crystal": {"space_group": "F-43m", "a_b_c_Å": {"r²SCAN": [4.784, 4.784, 4.784], "HSE06": [4.771, 4.771, 4.771], "PBEsol": [4.767, 4.767, 4.767]}, "volume_per_atom_Å3": {"r²SCAN": 13.69, "HSE06": 13.58, "PBEsol": 13.54}, "bulk_modulus_GPa": {"r²SCAN": 141, "HSE06": 146, "PBEsol": 140}, "elastic_constants_in_r²SCAN_GPa": {"C11": 289, "C12": 66, "C44": 157}, "band_gap_eV": {"r²SCAN": 1.38, "HSE06": 1.82, "PBEsol": 1.08}, "gap_under_pressure_meV_per_GPa": {"r²SCAN": -7.1, "HSE06": -6.6, "PBEsol": -7.0}}, "lowest_form": {"charge": 1, "net_spin_μB": 0, "structure_in_r²SCAN": {"point_group_within_0.04_Å": "mm2", "in_words": "One N lies between the sites, with 1 B at 1.38 Å and 2 As at 1.86 Å. One B has 1 N at 1.38 Å and 2 As at 1.99 Å, and lies 0.54 Å from a site of B, which in the perfect crystal has 4 neighbours at a mean 2.07 Å.", "nearest_atoms_Å": ["B 0.00 0.00 0.69", "N 0.00 0.00 -0.69", "As 1.24 -1.24 -1.30", "As -1.24 1.24 -1.30", "As -1.27 -1.27 1.55", "As 1.27 1.27 1.55"]}, "Bader_charges_and_volumes_in_r²SCAN": "N -1.87 e and 12.9 Å³; B +1.04 e and 6.6 Å³; the perfect host's As -0.22 e and 18.7 Å³; the perfect host's B +0.22 e and 8.7 Å³", "elastic_dipole_eV": {"r²SCAN": [5.4, 5.4, 23.7, 0.0, 0.0, 2.9], "HSE06": [5.4, 5.4, 23.8, 0.0, 0.0, 3.2], "PBEsol": [5.5, 5.5, 22.4, 0.0, 0.0, 2.8]}, "relaxation_volume_Å3": {"r²SCAN": 13.1, "HSE06": 12.7, "PBEsol": 12.8}, "relaxation_volume_with_the_Fermi_level_at_the_conduction_band_Å3": {"r²SCAN": 11.9, "HSE06": 11.7, "PBEsol": 11.6}}, "saddle": {"charge": 1, "net_spin_μB": 0, "structure_in_r²SCAN": {"point_group_within_0.04_Å": "1", "in_words": "One N lies between the sites, with 1 B at 1.45 Å and 1 As at 1.77 Å. One As has 1 N at 1.77 Å, 2 B at 1.99 to 2.00 Å and 1 B at 2.17 Å, and lies 0.53 Å from a site of As, which in the perfect crystal has 4 neighbours at a mean 2.07 Å.", "nearest_atoms_Å": ["As -0.80 -0.11 0.36", "N 0.80 0.11 -0.36", "B 1.08 1.38 -1.00", "B -1.73 -1.21 -1.01", "B -1.66 1.35 1.43", "B 0.91 -1.03 1.33"]}, "Bader_charges_and_volumes_in_r²SCAN": "N -1.59 e and 12.0 Å³; As +0.29 e and 16.3 Å³", "elastic_dipole_eV": {"r²SCAN": [17.7, 7.8, 5.7, 0.5, -5.1, 5.5], "HSE06": [17.0, 8.8, 4.6, 1.2, -3.5, 5.5], "PBEsol": [16.2, 7.5, 5.7, 0.2, -4.4, 5.1]}, "relaxation_volume_Å3": {"r²SCAN": 11.8, "HSE06": 11.1, "PBEsol": 11.2}, "relaxation_volume_with_the_Fermi_level_at_the_conduction_band_Å3": {"r²SCAN": 10.7, "HSE06": 10.1, "PBEsol": 10.1}}, "hop": {"largest_moves_between_its_ends": "N by (-0.1, -0.5, 1.3) Å, B by (0.4, -0.9, 0.4) Å and As by (-0.5, 0.5, -0.3) Å", "barrier_eV": {"r²SCAN": 1.48, "HSE06": 1.76, "PBEsol": 1.16}, "migration_dipole_eV": {"r²SCAN": [6.2, -3.7, -5.8, 0.5, -5.1, 5.5], "HSE06": [5.4, -2.8, -6.9, 1.2, -3.5, 5.5], "PBEsol": [5.1, -3.7, -5.5, 0.2, -4.4, 5.1]}, "migration_volume_Å3": {"r²SCAN": -1.2, "HSE06": -1.6, "PBEsol": -1.6}, "slopes_of_the_barrier": {"meV_per_%_of_biaxial_strain": {"(0 0 1)": {"r²SCAN": -52, "HSE06": -59, "PBEsol": -42}, "(0 1 0)": {"r²SCAN": -21, "HSE06": 1, "PBEsol": -15}, "(1 0 0)": {"r²SCAN": 123, "HSE06": 123, "PBEsol": 117}}, "meV_per_%_of_strain_under_uniaxial_stress": {"[1 1 0]": {"r²SCAN": -81, "HSE06": -85, "PBEsol": -72}, "[1 -1 0]": {"r²SCAN": 30, "HSE06": 27, "PBEsol": 31}, "[1 0 -1]": {"r²SCAN": -62, "HSE06": -35, "PBEsol": -52}, "[0 1 1]": {"r²SCAN": 55, "HSE06": 49, "PBEsol": 55}, "[0 1 -1]": {"r²SCAN": 66, "HSE06": 72, "PBEsol": 60}, "[1 0 1]": {"r²SCAN": 41, "HSE06": 37, "PBEsol": 37}}}, "classical_rates_with_an_assumed_prefactor_of_1e13_per_s": {"at_400_°C": {"log10_of_hops_per_s": {"r²SCAN": 1.9, "HSE06": -0.2, "PBEsol": 4.3}, "factor_at_1_GPa_of_pressure": {"r²SCAN": 1.1, "HSE06": 1.2, "PBEsol": 1.2}, "range_of_the_methods_in_decades": 4.5}}}, "agreement_of_the_methods": "Each of the defect's volumes and slopes has 3 methods. Of the 14 that aren't close to zero, they differ on the sign of 1 (the biaxial slope for the barrier on (0 1 0)), and their range is a median 13% of the largest size.", "series_in_r²SCAN": {"hydrostatic_pressure": {"volume_change_%": [-1.5, 0.0, 1.5], "pressure_GPa": [2.18, 0.0, -2.04], "lowest_form": {"mean_distance_from_N_to_its_1_nearest_B_Å": [1.381, 1.383, 1.384]}, "saddle": {"mean_distance_from_N_to_its_1_nearest_B_Å": [1.444, 1.445, 1.446]}, "barrier_eV": [1.467, 1.484, 1.499]}, "biaxial_strain_on_(0 0 1)_unless_another_is_named": {"strain_%": [-2.0, -1.0, 0.0, 1.0, 2.0], "stress_GPa": [-7.02, -3.38, 0.0, 3.12, 6.01], "volume_change_per_unit_strain": 1.54, "lowest_form": {"plane": ["(0 0 1)", "(0 0 1)", null, "(0 1 0)", "(0 1 0)"], "mean_distance_from_N_to_its_1_nearest_B_Å": [1.383, 1.383, 1.383, 1.385, 1.388]}, "saddle": {"plane": ["(1 0 0)", "(1 0 0)", null, "(0 0 1)", "(0 0 1)"], "mean_distance_from_N_to_its_1_nearest_B_Å": [1.429, 1.438, 1.445, 1.446, 1.447]}, "barrier_eV": [1.591, 1.538, 1.484, 1.52, 1.555]}, "uniaxial_stress_along_[1 1 0]_unless_another_is_named": {"strain_%": [-1.0, 0.0, 1.0], "stress_GPa": [-3.29, 0.0, 3.1], "volume_change_per_unit_strain": 0.76, "lowest_form": {"direction": ["[1 -1 0]", null, "[1 0 -1]"], "mean_distance_from_N_to_its_1_nearest_B_Å": [1.383, 1.383, 1.384]}, "saddle": {"direction": ["[0 1 -1]", null, "[1 1 0]"], "mean_distance_from_N_to_its_1_nearest_B_Å": [1.44, 1.445, 1.448]}, "barrier_eV": [1.537, 1.484, 1.448]}}, "run_times": ["r²SCAN relaxation and search for lower states of the perfect supercell, in the DFT code (256 atoms): 246 s on 32 vCPUs (AMD EPYC).", "r²SCAN relaxation and search for lower states, in the DFT code (257 atoms): 283 s on 32 vCPUs (AMD EPYC 9755).", "r²SCAN relaxations and searches for lower states under strain of the perfect supercell, in the DFT code, 8 runs (256 atoms): 311 to 850 s each on 32 vCPUs (AMD EPYC, Intel Xeon).", "r²SCAN relaxations and searches for lower states under strain, in the DFT code (257 atoms): 1,905 s on 32 vCPUs (AMD EPYC 9755).", "r²SCAN saddle search and search for lower states, in the DFT code (257 atoms): 2,017 s on 32 vCPUs (AMD EPYC 9755).", "r²SCAN saddle searches and searches for lower states under strain, in the DFT code (257 atoms): 3,601 s on 32 vCPUs (Intel Xeon 6975P-C).", "HSE06 relaxation and search for lower states of the perfect supercell, in the DFT code (256 atoms): 62 s on one H200.", "HSE06 relaxation and search for lower states, in the DFT code (257 atoms): 79 s on one H100.", "HSE06 saddle search and search for lower states, in the DFT code (257 atoms): 291 s on one H100.", "PBEsol relaxation and search for lower states of the perfect supercell, in the DFT code (256 atoms): 235 s on 16 vCPUs (AMD EPYC).", "PBEsol relaxation and search for lower states, in the DFT code (257 atoms): 361 s on 16 vCPUs (AMD EPYC 9755).", "PBEsol saddle search and search for lower states, in the DFT code (257 atoms): 504 s on 16 vCPUs (Intel Xeon 6975P-C)."]}